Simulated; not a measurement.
{"property": "binding of a point defect to a dislocation", "host": "Si", "host_structure": "diamond-cubic", "dislocation": "90° Shockley partial", "burgers_vector": "1/6⟨112⟩, 2.22 Å long", "line": "⟨110⟩", "glide_plane": "{111}", "form": "glide set, with the single-period reconstruction, which in r²SCAN lies 0.06 eV/Å above the lowest form found", "defect": "Pb in place of Si", "series": ["Substitutes for Si, and its vacancy, at the 90° Shockley partial (single period) in Si, by defect", "Pb in place of Si at the dislocations of Si, by dislocation", "Substitutional Pb at the 90° Shockley partial (single period) in diamond-cubic elements, by host"], "definition": "The defect's energy in the perfect crystal less that at its best place found at the core, each over the same cell without it, so that a positive value means attraction. The defect is defined by the atoms added and removed, and may take any shape. The main value has the Fermi level at the middle of each method's own gap, and on each side the charge that HSE06 makes stable there, among those found. The cores' own bands keep their filling.", "cell": "A periodic cell of 576 atoms, 15.4 Å long along the line, has two straight dislocations of opposite sign, joined by a ribbon of intrinsic stacking fault. Each lies 19 Å from the nearest other, and the cell was strained to cancel its mean stress, except along the line. One dislocation takes the defect.", "method": "Plane-wave PAW DFT in our DFT code, at 0 K, with no vibrations or spin–orbit coupling. Every run has a cutoff of 330 eV (the middle of its fade, and below the program's default for many elements) and Gaussian smearing of 0.01 eV. r²SCAN relaxed the structures, at its own lattice. The values in HSE06 and a dielectric-dependent r²SCAN hybrid (8.5% exact exchange, which is 1/ε∞ in r²SCAN) are single points on those. Each supercell's energy follows our DFT code's search for lower electronic states, magnetic ones included. The reference is a perfect supercell of 576 atoms with the same length along the line. Forces are under 0.02 eV/Å, at the k-point (¼, ¼, ¼). Charged cells have Kumagai and Oba's correction, with r²SCAN's static permittivity (a mean of 11.7), and the two cells are aligned by the potential at the atoms farthest from the cores. A charge counts only where our own test finds its carriers bound to the defect, and not spread through the cell or along a core. A carrier that only a hybrid's own relaxation would trap is missed.", "search": "At the core the learned potential PET-MAD made 64 relaxations, from unlike sites and from random leaps. At each charge of the main search another learned potential relaxed 44 starts. DFT relaxed 12 structures: the lowest of those and some sites picked for their strain or bonding, and at other charges its own lowest and some with a bond opened. The perfect crystal was searched likewise, with 3 in DFT.", "known_errors": "This kind of calculation missed its small check against measurements. In Si, r²SCAN binds neutral O 44% and neutral B 90% more strongly than measured, and neutral Au 53% more weakly, though measurements average over sites. A weaker check of sites, mostly against images of nitride alloys, passed with 9 of 10: in eight cases in GaN, AlN and diamond (four from one experiment) r²SCAN puts the solute on the observed side of the core, as its size alone would, and in GaN it picks the dislocation that gathers more Al, but not the one that gathers more Mg. Binding energies in other hosts, and the charge levels, are unchecked. In 15 repeats, a cell with 1.8 times the atoms changed r²SCAN's binding by 0.025 eV (3%) on average, and by up to 0.08 eV (20%) for a charged dopant in GaAs. In 5, a longer line changed it by 0.016 eV (1%) on average. In 29 random cases, two searches from different seeds, one twice as wide and neither with exchanges of atoms, gave main values within 0.05 eV in 25. For a vacancy and an interstitial in SiC they differed by 0.6 and 0.7 eV (19 and 66%). In 6 cases the energy at some charge differed by over 0.1 eV, so the other charges and the levels are less sure. On 67 bindings in 14 semiconductors, r²SCAN in VASP differed by 0.024 eV (2%) on average, and at most by 0.18 eV (43%), for Cu in InP. That leaves out five in which VASP ended in another spin state, and those in which it gave no value. In 58 tests of r²SCAN, PBEsol and RPBE on small cells, these settings gave forces within 0.5% of those at 600 eV with the default cores.", "charge": {"at_the_core": 0, "in_the_perfect_crystal": 0}, "binding_energy_eV": {"r²SCAN": 0.6, "HSE06": 0.6, "dielectric-dependent r²SCAN hybrid": 0.61}, "agreement": "All find attraction. They span 0.01 eV, or 2% of their mean size.", "by_charge": {"+2": {"r²SCAN at the core": "leaves holes in a band", "r²SCAN in the perfect crystal": "leaves holes in a band"}, "0": {"r²SCAN at the core": "4 Si at 2.60–2.66 Å, 0.0 μB", "r²SCAN in the perfect crystal": "4 Si at 2.58 Å, 0.0 μB", "binding_eV": {"r²SCAN": 0.6, "HSE06": 0.6}}, "−2": {"r²SCAN at the core": "leaves electrons in a band", "r²SCAN in the perfect crystal": "leaves electrons in a band"}}, "charge_levels": {"about": "Transitions between the charges that count, in eV above the perfect crystal's valence edge, so with no shallow, hydrogen-like ones. HSE06 has only the charges that r²SCAN makes stable in or near its gap, at the core or in the crystal. The core's are given only within the window in which the clean core stays neutral, as judged by the clean array's bands and by opening a bond to trap two carriers.", "r²SCAN": {"crystal's_gap": 0.77, "in_the_perfect_crystal": "none found", "window": [0.08, 0.59], "at_the_core": "none found", "binding_eV_with_the_Fermi_level_at_the_window's_ends": [0.6, 0.6]}, "HSE06": {"crystal's_gap": 1.15, "in_the_perfect_crystal": "none found", "window": [0.1, 0.98], "at_the_core": "none found", "binding_eV_with_the_Fermi_level_at_the_window's_ends": [0.6, 0.6]}}, "by_place": {"about": "r²SCAN's binding at each unlike place that it relaxed, with the charge 0 there and in the perfect crystal.", "columns": ["x from the core's middle (Å)", "y", "the clean site's volume (% over the crystal's)", "nearest atoms", "binding (eV)"], "rows": [[0.6, 3.4, 6.3, "4 Si at 2.60–2.66 Å", 0.6], [-1.6, 2.7, 5.6, "4 Si at 2.61–2.65 Å", 0.43], [1.9, 2.7, 4.8, "4 Si at 2.60–2.63 Å", 0.39], [-2.1, 0.4, 1.1, "4 Si at 2.57–2.64 Å", 0.28], [-8.3, 9.9, 0.0, "4 Si at 2.57–2.58 Å", 0.0, "between the dislocations"], [-0.5, -3.7, -6.1, "4 Si at 2.53–2.57 Å", -0.44]]}, "structures_in_r²SCAN": {"about": "Of the main states. Atoms are given in Å from the guest, with z along the line, and at the core y normal to {111}. The crystal's nearest neighbours are 2.36 Å apart. A Löwdin charge depends on its basis, and suits only a comparison of the two places.", "clean_core": {"period_ang": 3.85, "in_7.70_ang_of_line": {"rings_of_3_4_5_or_7_atoms": {"5": 2, "7": 6}, "atoms_without_their_four_usual_neighbours": {}}, "shortest_and_longest_bonds_ang": {"Si–Si": [2.31, 2.45]}, "least_and_greatest_bond_angle_deg": [97, 134]}, "at_the_core": {"ang_from_the_core's_middle": 3.5, "side": "away from the extra half-plane (stretched)", "clean_site's_Voronoi_volume_percent_over_the_crystal's": 6.3, "clean_site's_neighbours": {"Si": 4}, "electron's_potential_energy_at_the_clean_site_over_the_far_atoms'_eV": -0.33, "nearest_atoms": "4 Si at 2.60–2.66 Å", "ang_off_its_site": 0.05, "host_atoms_that_moved_over_0.3_bonds": 0, "Lowdin_charge_e": 0.08, "moment_added_to_the_cell_muB": 0.0, "atoms": ["Pb 0.00 0.00 0.00", "Si 1.37 -0.77 -2.07", "Si 1.39 -0.77 2.12", "Si 0.02 2.65 -0.05", "Si -2.53 -0.77 -0.22", "Si 1.68 -3.07 -1.57", "Si 0.04 0.02 3.87", "Si -3.48 0.12 1.75", "Si 0.04 0.02 -3.91", "Si -1.12 3.32 1.89", "Si 0.65 -3.94 0.45", "Si 3.53 0.17 -1.94", "Si -1.12 3.32 -2.01", "Si 3.54 0.17 1.96", "Si 2.28 3.36 -0.04", "Si -3.49 0.13 -2.16", "Si -2.71 -3.10 -0.53", "Si 1.67 -3.10 2.34"]}, "in_the_perfect_crystal": {"nearest_atoms": "4 Si at 2.58 Å", "ang_off_its_site": 0.0, "host_atoms_that_moved_over_0.3_bonds": 0, "Lowdin_charge_e": 0.08, "moment_added_to_the_cell_muB": 0.0, "relaxation_volume_from_the_cell's_pressure_ang3": 14.3, "atoms": ["Pb 0.00 0.00 0.00", "Si 1.22 -0.86 2.10", "Si 1.22 -0.86 -2.10", "Si -2.43 -0.86 0.00", "Si 0.00 2.58 0.00", "Si 0.00 0.00 3.89", "Si 0.00 0.00 -3.90", "Si -3.38 0.00 1.95", "Si -2.26 -3.19 0.00", "Si -3.38 0.00 -1.95", "Si -1.13 3.19 1.95", "Si 2.26 3.19 0.00", "Si -1.13 3.19 -1.95", "Si 1.13 -3.19 1.95", "Si 3.39 0.00 1.95", "Si 1.13 -3.19 -1.96", "Si 3.39 0.00 -1.95"]}}, "run_times": ["r²SCAN relaxation of the host alone in the dipole's cell, with a search for lower electronic states, in our DFT code (576 atoms): 340 s on 32 vCPUs (AMD EPYC).", "a search of a defect's sites and shapes, with the learned potential PET-MAD, 2 runs (576 atoms): 171 to 189 s each on 16 vCPUs (AMD EPYC).", "r²SCAN relaxation of the defect in the dipole's cell, with a search for lower electronic states, in our DFT code, 12 runs (576 atoms): 26 to 93 s each on one H100.", "relaxations with a learned potential, and not DFT, 6 runs (576 atoms): 3 to 8 s each on one shared H100.", "HSE06 single point of the defect in the dipole's cell, with a search for lower electronic states, in our DFT code (576 atoms): 47 s on one H100.", "HSE06 single point of the host alone in the dipole's cell, with a search for lower electronic states, in our DFT code (576 atoms): 47 s on one H200.", "r²SCAN relaxation of carriers that the clean core traps, in the dipole's cell, with a search for lower electronic states, in our DFT code, 2 runs (576 atoms): 328 to 1,663 s each on 32 vCPUs (AMD EPYC).", "dielectric-dependent r²SCAN hybrid single point of the defect in the dipole's cell, with a search for lower electronic states, in our DFT code (576 atoms): 64 s on one H100.", "dielectric-dependent r²SCAN hybrid single point of the host alone in the dipole's cell, with a search for lower electronic states, in our DFT code (576 atoms): 59 s on one H200.", "r²SCAN relaxation of the host alone in the perfect supercell, with a search for lower electronic states, in our DFT code (576 atoms): 321 s on 32 vCPUs (AMD EPYC).", "r²SCAN relaxation of the defect in the perfect supercell, with a search for lower electronic states, in our DFT code, 3 runs (576 atoms): 392 to 534 s each on 32 vCPUs (AMD EPYC).", "HSE06 single point of the defect in the perfect supercell, with a search for lower electronic states, in our DFT code (576 atoms): 47 s on one H200.", "HSE06 single point of the host alone in the perfect supercell, with a search for lower electronic states, in our DFT code (576 atoms): 47 s on one H100.", "dielectric-dependent r²SCAN hybrid single point of the defect in the perfect supercell, with a search for lower electronic states, in our DFT code (576 atoms): 61 s on one H200.", "dielectric-dependent r²SCAN hybrid single point of the host alone in the perfect supercell, with a search for lower electronic states, in our DFT code (576 atoms): 56 s on one H200."]}